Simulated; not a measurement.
{"formula": "Nb3Mn2Al3", "space_group": "Immm", "property": "magnetocrystalline anisotropy and orbital moments", "method": {"name": "r²SCAN with spin–orbit coupling, in the projected form, by second variation, summed by tetrahedra", "program": "dft", "known_error": "On 20 ferromagnetic metals in our tests, given their measured structures and orders, it had the measured easy direction for 16 and the anisotropy constant within a factor of two for 10, but another order can reverse its sign. r²SCAN has no unique form for spins that can tilt. On 60 random magnets with small cells, in the DFT code but with smearing, older PAW data and coarser k-meshes, the spin–orbit part in its multicollinear form, which we trust less, differed from the projected form's by a median of 21%, and had the other sign for 6. In the projected form, second variation came within 10% of self-consistent runs for 56 of the 58 of those that had both."}, "notes": ["The anisotropy is for 0 K, and includes the dipolar energy. We haven't tested the orbital moments against measurements.", "An element's sites are numbered as they come in the structure.", "The remaining notes are on the crystal's structure and ground state.", "r²SCAN can give a metal moments that are too large, or that the real one lacks, and can choose the wrong order."], "structure": {"cell": {"a": 4.107, "b": 4.068, "c": 15.234}, "sites": [["Nb", "2a", 0, 0, 0], ["Nb", "4j", 0.5, 0, 0.3704], ["Mn", "4i", 0, 0, 0.249], ["Al", "2c", 0.5, 0.5, 0], ["Al", "4j", 0.5, 0, 0.1364]], "relaxed_in": "r²SCAN", "starting_structure": "a calculated one from the Alexandria database"}, "values": {"anisotropy_constant_MJ_per_m3": 0.66, "anisotropy_energy_meV_per_magnetic_atom": 0.26, "easy_axis": "b", "hard_axis": "c", "direction_is_clear_of_the_k_point_error": true, "orbital_moments_μB": {"spins along b": {"Nb2": -0.011, "Mn": 0.012}, "spins along a": {"Nb2": -0.012, "Mn": 0.006}}}, "ground_state": {"method": "r²SCAN", "program": "dft", "energy_above_hull_meV_per_atom": 66, "magnetic_order": "antiferromagnetic"}, "notes_on_the_results": {"notes": ["In the calculated order, spins are parallel out to 6.49 Å, and opposed in all of the Mn–Mn pairs at 7.59 Å and in all at 7.65 Å. The real crystal's pattern can be another.", "Spin–orbit coupling is added to the collinear state by second variation. In r²SCAN the spin moments within atomic spheres are Nb2 ±0.44, Mn ±3.28, Al2 ±0.04 μB. The magnetic atoms are taken to be those of Mn.", "The easiest direction is b. Spins along a cost 0.264 meV per magnetic atom more, and along c, the hardest, 0.459. The barrier between the first two is K = 0.66 MJ/m³, to within about 0.02 from the k-points and how they are summed.", "In meV per magnetic atom, the energy along a less that along b is made of +0.256 from spin–orbit coupling in second variation with smearing, +0.009 from removing the smearing and −0.001 from the dipolar fields between the atoms (without a sample's shape). Half the change in each element's spin–orbit energy is Nb +0.179, Mn +0.081, Al −0.002. That splits what two elements cause together equally between them, and would add up to the first part if second order were exact.", "Orbital moments are means over a site's atoms, projected on orthogonalised (Löwdin) atomic orbitals, in second variation, and positive where parallel to the atom's spin.", "The dipolar part is summed over the spin density of the run without spin–orbit coupling. It leaves out each atom's field on itself, taking an atom to be all the points that lie nearest to it.", "In its projected form, r²SCAN sees the spin density only along the direction that is being tested, so a tilt of the spins away from that direction has no exchange field.", "The finest k-mesh has 1,344 points. The directions' energies are summed on it by tetrahedra, which have no smearing but converge more slowly with the k-mesh. The density, the spin and orbital moments and the elements' shares have a Gaussian smearing of 0.1 eV. The PAW data and the cutoff, of 528 eV, are the defaults of the DFT code."]}, "run_times": {"this_property": ["r²SCAN single point (16 atoms, 168 k-points, spin-polarised): 24 s on 8 vCPUs (Intel Xeon).", "NumPy and SciPy, dipolar sum over the spin density: 8 s on 8 vCPUs (Intel Xeon).", "r²SCAN single point with force-theorem magnetic anisotropy, continued from the converged state (16 atoms, 168 k-points, 1,344-point k-mesh for the non-self-consistent bands, spin-polarised): 3.5 min on 8 vCPUs (Intel Xeon).", "Together these used 32 vCPU-minutes."]}}